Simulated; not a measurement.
{"formula": "YMnGa2", "space_group": "Cmcm", "property": "magnetic ground state among collinear orders", "method": {"name": "r²SCAN", "program": "dft", "known_error": "On metals of V to Ni other than oxides and halides in our tests, it told rightly whether a magnet has a net moment or is an antiferromagnet in 82 of 96, made strong magnets' net moments 14% too large on average, and gave moments to 13 of 22 that have no magnetic order. Its competing phases and elements may have used any of our builds. Put on one zero, their energies agreed within 0.13 meV per atom in nine of ten, but about one magnetic run in fifty ended in another state."}, "notes": ["The moments are spins alone, and a site's is that within a sphere whose radius is about 0.4 of its atom's shortest bond.", "Moments that are too large can reverse the polarisation's sign, as they do in iron.", "In our tests r²SCAN made most magnetic metals' net moments too large, a few by over half. A weak moment can be several times too large, and even a large one may not be real."], "caution": "Some of these results are doubtful; see the notes after them.", "structure": {"cell": {"a": 4.354, "b": 10.611, "c": 6.494}, "sites": [["Y", "4c", 0, 0.0776, 0.25], ["Mn", "4c", 0, 0.7925, 0.25], ["Ga", "8f", 0, 0.3741, 0.0564]], "relaxed_in": "r²SCAN", "starting_structure": "a calculated one from the Alexandria database"}, "values": {"magnetic_order": "ferromagnetic", "kind_of_order_is_decided_in_this_method": true, "net_moment_μB_per_formula_unit": 3.4, "magnetisation_T": 0.53, "site_moments_μB": {"Y": -0.12, "Mn": 3.72, "Ga": -0.06}, "spin_polarisation_at_fermi_level_percent": -48, "list_of_orders": [{"order": "parallel spins", "energy_meV_per_magnetic_atom": 0}, {"order": "spins opposed in half of the Mn–Mn pairs at 4.01 Å, half at 5.47 Å and none at 5.73 Å", "energy_meV_per_magnetic_atom": 12.1}, {"order": "spins opposed in half of the Mn–Mn pairs at 4.01 Å, half at 5.47 Å and all at 5.73 Å", "energy_meV_per_magnetic_atom": 30}, {"order": "spins opposed in 1/4 of the Mn–Mn pairs at 4.01 Å, 1/4 at 5.47 Å and 1/4 at 5.73 Å", "energy_meV_per_magnetic_atom": 41}, {"order": "spins opposed in all of the Mn–Mn pairs at 4.01 Å, all at 5.47 Å and none at 5.73 Å", "energy_meV_per_magnetic_atom": 63}]}, "ground_state": {"method": "r²SCAN", "program": "dft", "energy_above_hull_meV_per_atom": 34}, "notes_on_the_results": {"notes": ["By their coarse meshes of k-points, the list's energies can be several meV off.", "The polarisation is averaged over about 0.1 eV, and is negative since it favours the minority spin.", "This is the lowest state found from ten collinear starts. The list's distances and energies, per Mn, are from rougher runs with fewer k-points, on the structure relaxed from parallel spins. With the two compared states relaxed and with the full k-points, the best other state lies 4.4 meV per Mn higher. The list leaves out further states, from +44 up.", "By our own fit to the orders' energies, the couplings compete. So a non-collinear order, which this search leaves out, may be lower."]}}